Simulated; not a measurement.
{"material": "amorphous Zr₅₀Hf₂₈Nb₂₂ oxide", "family": "amorphous high-κ oxides", "design": {"base": "Zr", "second": "Hf", "second_percent": 28, "third": "Nb", "third_percent": 22, "fourth": null, "fourth_percent": 0, "nitrogen": 0}, "nominal_atomic_percent": {"Hf": 9.0, "Nb": 7.07, "O": 67.85, "Zr": 16.08}, "method": "One cell of this glass, which learned potentials quenched from the melt and DFT then relaxed. One cell's values scatter about the glass's. Springs kept the hot anions from pairing. So fast a quench leaves more disorder than a real glass has, and the composition may really crystallise or unmix. VASP then calculated the cells in r²SCAN+rVV10 at one k-point, without spin. A cell counts as relaxed if no force is over 0.15 eV/Å. A learned potential proposes how the ions follow a strain or a field, and directions in which it slides are pinned. That can leave one cell's modulus a fifth too high. The moduli are Voigt's averages, an upper bound. Neighbours are counted within 1.32 times the cation's usual distance to its three nearest anions, and their means are over the cations. The mean bond length averages each kind of bond's median. The formation energy is from the elements' crystals and molecules, whose runs had their own cutoff and k-meshes, with no correction. The electrons' responses are plain r²SCAN's. The spectrum is of independent electrons on a finer mesh, with the empty bands raised by HSE06's shift. Tauc's line is fitted where α is 30,000 to 200,000 per cm, and no gap is given where it ends well below the cells' lowest transitions. The index is at 633 nm, from ε∞ in a finite field, with that spectrum's dispersion.", "check_against_measurements": {"summary": "Against measurements on dense films and bulk glasses of oxides and oxynitrides, this method's mean error, and its root-mean-square error in a change, were: density 1% low and 5% (45 cases); Young's modulus 18% low and 21% (29 cases); index 1% high and 3% (34 cases); dielectric constant κ 3% low and 37% (76 cases); Tauc gap 13% low and 23% (31 cases, and 1 with no value). Over amorphous materials of all sorts, they were 1% high and 2% for 50 bond lengths, and 1% high and 13% for 53 coordination numbers. No formation energy or thermal conductivity was compared.", "properties": {"density": {"bar": "met", "least_change_taken_as_resolved": "12%"}, "Young's modulus": {"bar": "missed, with an error in a change of 21% (23% among films), against a bar of 11% and 64% for predicting no change", "least_change_taken_as_resolved": "26%"}, "refractive index": {"bar": "missed, with an error in a change of 4.1% among films, against a bar of 3.5% and 19% for predicting no change", "least_change_taken_as_resolved": "7%"}, "dielectric constant κ": {"bar": "missed, with an error in a change of 37% (45% among films), against a bar of 15% and 90% for predicting no change", "least_change_taken_as_resolved": "57%"}, "Tauc gap": {"bar": "missed, with an error in a change of 23%, against a bar of 9% and 39% for predicting no change", "least_change_taken_as_resolved": "26%"}, "mean bond length": {"bar": "missed, with an error in a change of 2.7% among films, against a bar of 2% and 22% for predicting no change", "least_change_taken_as_resolved": "4%"}, "mean coordination number": {"bar": "missed, with an error in a change of 13% (15% among films), against a bar of 10% and 69% for predicting no change", "least_change_taken_as_resolved": "17%"}}}, "known_limit": "In the comparison with measurements, five of nine films with much La or Zr had a calculated κ of 1.6 to 1.8 times the measured one, though two of LaLuO₃ had a third too little. So a rise in κ that comes from adding either may not be real.", "atoms_in_the_cell": {"Hf": 9, "Nb": 8, "O": 70, "Zr": 16}, "density_g_per_cm3": 6.448, "youngs_modulus_gpa": 141.728, "mean_coordination": 6.606, "mean_bond_length_angstrom": 2.095, "formation_energy_ev_per_atom": -3.455, "bulk_modulus_gpa": 123.061, "shear_modulus_gpa": 54.175, "failures": [], "structure_from_the_learned_potential": {"cubic_cell_side_angstrom": 10.861, "positions_angstrom": {"Hf": [[6.122, 8.643, 8.15], [5.59, 6.48, 5.877], [10.141, 0.067, 7.234], [8.66, 2.395, 2.493], [9.56, 5.285, 4.751], [3.37, 9.768, 10.565], [4.551, 1.895, 9.528], [7.163, 9.034, 2.341], [4.875, 10.577, 5.182]], "Nb": [[2.154, 4.503, 10.744], [6.85, 5.115, 3.23], [2.102, 5.357, 2.927], [10.837, 9.239, 1.265], [4.046, 8.027, 3.297], [9.795, 5.683, 1.182], [0.653, 8.411, 8.611], [0.367, 5.473, 7.65]], "O": [[4.916, 8.711, 9.845], [0.238, 4.43, 5.965], [2.842, 9.557, 3.68], [3.924, 0.662, 0.875], [0.445, 1.467, 8.467], [6.044, 2.047, 0.151], [5.977, 10.224, 6.808], [4.182, 1.158, 3.514], [4.846, 7.091, 7.738], [9.088, 3.842, 1.138], [3.668, 6.432, 2.183], [3.283, 0.423, 9.079], [5.605, 1.738, 5.617], [2.675, 4.186, 4.202], [8.75, 6.01, 2.696], [8.031, 3.222, 6.852], [10.42, 9.311, 10.147], [6.962, 7.897, 6.415], [0.45, 10.286, 3.13], [2.117, 8.419, 9.71], [8.59, 0.397, 5.902], [4.647, 8.221, 5.096], [1.921, 5.004, 8.644], [3.781, 5.243, 6.418], [9.162, 9.839, 1.935], [0.891, 5.662, 0.972], [3.191, 10.652, 6.12], [10.476, 6.804, 9.09], [7.5, 6.128, 4.786], [6.223, 5.418, 1.4], [9.226, 6.003, 6.736], [6.138, 4.901, 7.039], [1.029, 7.237, 7.077], [4.049, 8.723, 1.363], [6.651, 3.113, 2.277], [6.084, 4.789, 9.551], [9.035, 1.431, 0.448], [8.837, 0.922, 8.542], [8.189, 9.0, 4.158], [2.549, 2.471, 5.931], [5.551, 9.932, 3.273], [1.609, 10.27, 0.81], [8.576, 5.696, 10.576], [1.594, 2.008, 2.973], [0.86, 3.208, 10.621], [7.09, 7.894, 0.619], [6.216, 1.15, 8.691], [9.529, 8.919, 7.701], [9.784, 7.577, 0.843], [4.281, 2.958, 7.787], [8.062, 3.187, 9.512], [3.743, 6.065, 10.299], [3.668, 3.546, 10.129], [7.623, 0.78, 3.12], [2.814, 4.152, 1.623], [7.515, 9.549, 9.405], [10.438, 9.533, 5.429], [2.436, 6.993, 4.159], [10.075, 4.259, 8.582], [10.331, 7.133, 4.629], [6.627, 10.526, 0.973], [0.473, 1.168, 5.928], [0.832, 7.946, 2.347], [0.234, 4.697, 3.364], [8.283, 3.873, 3.912], [5.911, 7.387, 2.87], [1.103, 10.005, 7.645], [10.016, 1.859, 3.784], [7.408, 6.992, 8.686], [5.341, 4.853, 4.309]], "Zr": [[5.106, 7.081, 0.57], [10.037, 2.468, 9.657], [7.524, 0.557, 10.195], [5.673, 1.086, 2.134], [0.931, 2.773, 4.664], [7.182, 1.479, 6.894], [2.178, 0.978, 7.283], [4.328, 5.167, 8.452], [9.409, 10.699, 4.016], [2.485, 0.409, 2.492], [4.267, 3.469, 5.678], [7.039, 3.928, 0.228], [7.866, 4.82, 8.151], [1.006, 8.526, 4.27], [8.636, 7.863, 9.955], [8.892, 8.037, 5.916]]}}, "structure_relaxed_by_dft": {"cubic_cell_side_angstrom": 10.827, "positions_angstrom": {"Hf": [[6.113, 8.598, 8.135], [5.554, 6.433, 5.858], [10.157, 0.111, 7.231], [8.635, 2.353, 2.455], [9.476, 5.301, 4.712], [3.348, 9.723, 10.521], [4.504, 1.851, 9.551], [7.167, 9.019, 2.361], [4.832, 10.534, 5.182]], "Nb": [[2.189, 4.563, 10.721], [6.799, 5.054, 3.2], [2.055, 5.467, 2.873], [0.016, 9.144, 1.314], [4.067, 8.036, 3.296], [9.804, 5.625, 1.268], [0.659, 8.406, 8.574], [0.359, 5.472, 7.588]], "O": [[4.905, 8.661, 9.826], [0.209, 4.439, 5.868], [2.88, 9.568, 3.731], [3.924, 0.677, 0.842], [0.492, 1.503, 8.458], [6.046, 2.038, 0.153], [5.987, 10.181, 6.781], [4.171, 1.171, 3.502], [4.826, 7.031, 7.727], [9.072, 3.816, 1.126], [3.67, 6.467, 2.161], [3.273, 0.367, 9.07], [5.588, 1.728, 5.597], [2.532, 4.261, 4.162], [8.621, 6.029, 2.684], [8.024, 3.212, 6.778], [10.407, 9.246, 10.164], [6.942, 7.827, 6.417], [0.489, 10.208, 3.157], [2.111, 8.352, 9.694], [8.584, 0.396, 5.893], [4.671, 8.205, 5.107], [1.919, 5.0, 8.572], [3.72, 5.192, 6.387], [9.171, 9.781, 1.958], [0.947, 5.726, 0.953], [3.189, 10.593, 6.186], [10.459, 6.762, 9.024], [7.432, 6.041, 4.805], [6.156, 5.397, 1.377], [9.183, 5.999, 6.709], [6.036, 4.786, 7.002], [1.004, 7.259, 6.988], [4.051, 8.734, 1.372], [6.624, 3.105, 2.269], [6.042, 4.755, 9.493], [9.008, 1.421, 0.463], [8.824, 0.937, 8.526], [8.164, 8.978, 4.185], [2.575, 2.364, 5.692], [5.529, 9.894, 3.27], [1.621, 10.192, 0.836], [8.568, 5.673, 10.6], [1.569, 2.021, 2.884], [0.839, 3.294, 10.59], [7.098, 7.875, 0.646], [6.172, 1.164, 8.662], [9.516, 8.919, 7.719], [9.809, 7.507, 0.88], [4.014, 2.743, 7.732], [8.042, 3.18, 9.464], [3.707, 6.058, 10.263], [3.662, 3.539, 10.091], [7.6, 0.748, 3.112], [2.841, 4.215, 1.626], [7.499, 9.505, 9.373], [10.436, 9.531, 5.468], [2.506, 6.983, 4.2], [10.044, 4.239, 8.494], [10.281, 7.146, 4.615], [6.625, 10.485, 0.971], [0.475, 1.219, 5.924], [0.92, 7.859, 2.417], [0.111, 4.797, 3.192], [8.263, 3.846, 3.865], [5.909, 7.37, 2.873], [1.126, 10.02, 7.688], [9.995, 1.828, 3.737], [7.376, 6.946, 8.683], [5.268, 4.839, 4.264]], "Zr": [[5.097, 7.078, 0.562], [10.037, 2.493, 9.643], [7.505, 0.552, 10.151], [5.66, 1.08, 2.128], [0.9, 2.781, 4.598], [7.161, 1.453, 6.87], [2.243, 1.079, 7.275], [4.268, 5.132, 8.401], [9.41, 10.661, 4.031], [2.477, 0.413, 2.486], [4.234, 3.435, 5.607], [7.013, 3.937, 0.2], [7.831, 4.772, 8.075], [1.05, 8.489, 4.368], [8.618, 7.803, 9.959], [8.873, 8.038, 5.946]]}}, "run_times": ["melt and quench on the learned potential PET-MAD-S 1.6 (with VASP's single points, to correct its pressure), 6 runs (96 to 103 atoms): 4,986 to 11,513 s each on 4 vCPUs (AMD EPYC, Intel Xeon).", "r²SCAN+rVV10 relaxation in VASP, 6 runs (96 to 103 atoms): 248 to 915 s each on 16 vCPUs (AMD EPYC, Intel Xeon).", "r²SCAN response to a field in VASP, 4 runs (96 to 103 atoms): 1,126 to 2,189 s each on 16 vCPUs (AMD EPYC, Intel Xeon).", "r²SCAN+rVV10 force constants in VASP, 4 runs (96 to 103 atoms): 561 to 898 s each on 16 vCPUs (AMD EPYC).", "r²SCAN+rVV10 elastic constants in VASP, 6 runs (96 to 103 atoms): 604 to 1,525 s each on 16 vCPUs (AMD EPYC, Intel Xeon).", "HSE06 levels in VASP, 4 runs (96 to 103 atoms): 189 to 331 s each on 16 vCPUs (AMD EPYC, Intel Xeon).", "r²SCAN optical spectrum in VASP, 4 runs (96 to 103 atoms): 562 to 1,008 s each on 16 vCPUs (AMD EPYC, Intel Xeon).", "r²SCAN response to a field in VASP (again, by damped steps, as the Born charges had missed their sum rule) (103 atoms): 4,741 s on 16 vCPUs (AMD EPYC)."]}